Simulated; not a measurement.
{"series": "a molecule that passivates one dangling bond and frees an H atom (at H166, a dangling bond on Si, backed by three N) in a stack of Si₃N₄ on the polar faces of Al₀.₂₅Ga₀.₇₅N, by the molecule", "what_changes": "the molecule", "about": "These values are gathered from the members' own records, and the series may have further members that aren't given here. A pair of members is compared in the methods that have both. The methods disagree on it if two put it in opposite orders, each by more than any stated margin, and it's otherwise too close to tell if one is within that margin. Signs are counted likewise. A percentage is null where the mean size is within the margin. Agreement between methods doesn't show that they're right.", "quantities": [{"quantity": "the barrier from the start, in eV", "methods_and_checks": ["Plane-wave PAW DFT, with waves that fade out about a cutoff of 510 eV and end at 561, the one k-point (¼, ¼, ¼) and 0.01 eV of Gaussian smearing. A learned potential proposed each route, and r²SCAN and HSE06 each relaxed its ends and its elastic band, unless a member's note says otherwise. The other hybrids are single points on HSE06's path, and the other functionals on r²SCAN's. Each member has its own lowest route, so the partner atoms can differ, as well as what the series changes. A route has a start and an end. Each is this route's own local minimum, with the reactants or the products side by side, and their lowest form can lie well under it. A site alone was relaxed once from the clean stack's structure, with no search for lower forms. Against 10 measured activation energies of H₂'s reaction with dangling bonds and of the H's loss, with zero-point terms, HSE06 was 0.35 eV off on average (16% of their size). That missed our marks, but beat predicting no change between like cases. The others' mean misses were: HISS 0.36 eV (17%), r²SCAN 0.39 eV (18%). At the Si and Ge of a channel, its barriers counted from H₂ in the gas were on average 0.33 eV too low (21%), and its energies to free an H atom 0.48 eV too high (18%). Some of the measured barriers count from H₂ dissolved in the oxide, which could move that first error by 0.1 eV (6%) either way. Those are all in Si, SiGe, SiC or SiO₂, and no other material's, passivant's or step's energy was checked."], "members": [{"member": "HF", "note": "In HSE06 and r²SCAN the start reacted as it relaxed, so it was relaxed again with Si165–F293 held apart, at about a learned potential's distance. It is no minimum, and energies that count from it depend on that distance. In HSE06 the path from the end has to climb at least 1.42 eV out of a well past the top, which is more than its barrier. So no rate is given that way. In HSE06 and r²SCAN the top still has the end's bonds unstretched. They change between other images, where a top of their own wasn't climbed, and could be higher. In HSE06 the path passes a well of at least 1.42 eV, so it is more than one step, and only one of its tops was climbed. In HSE06 the path dips at least 1.42 eV under its start on that side of the top, so the barrier from that dip is higher. In r²SCAN the path from the end has to climb at least 1.57 eV out of a well past the top, which is more than its barrier. So no rate is given that way. In r²SCAN the path passes a well of at least 1.57 eV, so it is more than one step, and only one of its tops was climbed. In r²SCAN the path dips at least 1.57 eV under its start on that side of the top, so the barrier from that dip is higher. The two paths differ in whether N236–H294 changes, so some of the functionals' spread may come from that.", "HSE06": 0.34, "HISS": 0.38, "LC-ωPBE": 0.43, "r²SCAN": 0.15, "r²SCAN+rVV10": 0.13, "RPBE": 0.27}, {"member": "H₂", "HSE06": 0.45, "HISS": 0.44, "LC-ωPBE": 0.44, "r²SCAN": 0.4, "r²SCAN+rVV10": 0.4, "RPBE": 0.53}], "agreement": {"margin": 0.05, "all methods": {"on_each_member's_sign": {"agree": 2, "disagree": 0}, "on_each_pair's_order": {"agree": 0, "disagree": 0, "too_close_to_tell": 1}}, "HISS against HSE06": {"on_each_member's_sign": {"agree": 2, "disagree": 0}, "on_each_pair's_order": {"agree": 1, "disagree": 0}, "mean_difference": 0.015, "mean_absolute_difference_as_percent_of_the_mean_size": 6.3, "mean_absolute_difference_in_changes_between_members_as_percent_of_their_mean_size": 45.5}, "LC-ωPBE against HSE06": {"on_each_member's_sign": {"agree": 2, "disagree": 0}, "on_each_pair's_order": {"agree": 0, "disagree": 0, "too_close_to_tell": 1}, "mean_difference": 0.04, "mean_absolute_difference_as_percent_of_the_mean_size": 12.7, "mean_absolute_difference_in_changes_between_members_as_percent_of_their_mean_size": 90.9}, "r²SCAN against HSE06": {"on_each_member's_sign": {"agree": 2, "disagree": 0}, "on_each_pair's_order": {"agree": 1, "disagree": 0}, "mean_difference": -0.12, "mean_absolute_difference_as_percent_of_the_mean_size": 30.4, "mean_absolute_difference_in_changes_between_members_as_percent_of_their_mean_size": 127.3}, "r²SCAN+rVV10 against HSE06": {"on_each_member's_sign": {"agree": 2, "disagree": 0}, "on_each_pair's_order": {"agree": 1, "disagree": 0}, "mean_difference": -0.13, "mean_absolute_difference_as_percent_of_the_mean_size": 32.9, "mean_absolute_difference_in_changes_between_members_as_percent_of_their_mean_size": 145.5}, "RPBE against HSE06": {"on_each_member's_sign": {"agree": 2, "disagree": 0}, "on_each_pair's_order": {"agree": 1, "disagree": 0}, "mean_difference": 0.005, "mean_absolute_difference_as_percent_of_the_mean_size": 19.0, "mean_absolute_difference_in_changes_between_members_as_percent_of_their_mean_size": 136.4}}}, {"quantity": "the reverse barrier, in eV", "methods_and_checks": ["Plane-wave PAW DFT, with waves that fade out about a cutoff of 510 eV and end at 561, the one k-point (¼, ¼, ¼) and 0.01 eV of Gaussian smearing. A learned potential proposed each route, and r²SCAN and HSE06 each relaxed its ends and its elastic band, unless a member's note says otherwise. The other hybrids are single points on HSE06's path, and the other functionals on r²SCAN's. Each member has its own lowest route, so the partner atoms can differ, as well as what the series changes. A route has a start and an end. Each is this route's own local minimum, with the reactants or the products side by side, and their lowest form can lie well under it. A site alone was relaxed once from the clean stack's structure, with no search for lower forms. Against 10 measured activation energies of H₂'s reaction with dangling bonds and of the H's loss, with zero-point terms, HSE06 was 0.35 eV off on average (16% of their size). That missed our marks, but beat predicting no change between like cases. The others' mean misses were: HISS 0.36 eV (17%), r²SCAN 0.39 eV (18%). At the Si and Ge of a channel, its barriers counted from H₂ in the gas were on average 0.33 eV too low (21%), and its energies to free an H atom 0.48 eV too high (18%). Some of the measured barriers count from H₂ dissolved in the oxide, which could move that first error by 0.1 eV (6%) either way. Those are all in Si, SiGe, SiC or SiO₂, and no other material's, passivant's or step's energy was checked."], "members": [{"member": "HF", "note": "In HSE06 and r²SCAN the start reacted as it relaxed, so it was relaxed again with Si165–F293 held apart, at about a learned potential's distance. It is no minimum, and energies that count from it depend on that distance. In HSE06 the path from the end has to climb at least 1.42 eV out of a well past the top, which is more than its barrier. So no rate is given that way. In HSE06 and r²SCAN the top still has the end's bonds unstretched. They change between other images, where a top of their own wasn't climbed, and could be higher. In HSE06 the path passes a well of at least 1.42 eV, so it is more than one step, and only one of its tops was climbed. In HSE06 the path dips at least 1.42 eV under its start on that side of the top, so the barrier from that dip is higher. In r²SCAN the path from the end has to climb at least 1.57 eV out of a well past the top, which is more than its barrier. So no rate is given that way. In r²SCAN the path passes a well of at least 1.57 eV, so it is more than one step, and only one of its tops was climbed. In r²SCAN the path dips at least 1.57 eV under its start on that side of the top, so the barrier from that dip is higher. The two paths differ in whether N236–H294 changes, so some of the functionals' spread may come from that.", "HSE06": 0.63, "HISS": 0.81, "LC-ωPBE": 0.87, "r²SCAN": 0.56, "r²SCAN+rVV10": 0.55, "RPBE": 0.37}, {"member": "H₂", "HSE06": 0.13, "HISS": 0.2, "LC-ωPBE": 0.24, "r²SCAN": 0.12, "r²SCAN+rVV10": 0.12, "RPBE": 0.05}, {"member": "NH₃", "note": "In HSE06 and r²SCAN the step between the relaxed ends differs from its name, as N157–Si201 also forms and Si165–N293 is bonded at both ends. In HSE06 the program warned that an end may lie above its minimum, which would make the barrier from it too low.", "HSE06": 0.22, "HISS": 0.38, "LC-ωPBE": 0.43, "r²SCAN": 0.21, "r²SCAN+rVV10": 0.23, "RPBE": 0.0}], "agreement": {"margin": 0.05, "all methods": {"on_each_member's_sign": {"agree": 1, "disagree": 0, "too_close_to_tell": 2}, "on_each_pair's_order": {"agree": 2, "disagree": 0, "too_close_to_tell": 1}}, "HISS against HSE06": {"on_each_member's_sign": {"agree": 3, "disagree": 0}, "on_each_pair's_order": {"agree": 3, "disagree": 0}, "mean_difference": 0.137, "mean_absolute_difference_as_percent_of_the_mean_size": 41.8, "mean_absolute_difference_in_changes_between_members_as_percent_of_their_mean_size": 22.0}, "LC-ωPBE against HSE06": {"on_each_member's_sign": {"agree": 3, "disagree": 0}, "on_each_pair's_order": {"agree": 3, "disagree": 0}, "mean_difference": 0.187, "mean_absolute_difference_as_percent_of_the_mean_size": 57.1, "mean_absolute_difference_in_changes_between_members_as_percent_of_their_mean_size": 26.0}, "r²SCAN against HSE06": {"on_each_member's_sign": {"agree": 3, "disagree": 0}, "on_each_pair's_order": {"agree": 3, "disagree": 0}, "mean_difference": -0.03, "mean_absolute_difference_as_percent_of_the_mean_size": 9.2, "mean_absolute_difference_in_changes_between_members_as_percent_of_their_mean_size": 12.0}, "r²SCAN+rVV10 against HSE06": {"on_each_member's_sign": {"agree": 3, "disagree": 0}, "on_each_pair's_order": {"agree": 3, "disagree": 0}, "mean_difference": -0.0267, "mean_absolute_difference_as_percent_of_the_mean_size": 10.2, "mean_absolute_difference_in_changes_between_members_as_percent_of_their_mean_size": 18.0}, "RPBE against HSE06": {"on_each_member's_sign": {"agree": 1, "disagree": 0, "too_close_to_tell": 2}, "on_each_pair's_order": {"agree": 2, "disagree": 0, "too_close_to_tell": 1}, "mean_difference": -0.187, "mean_absolute_difference_as_percent_of_the_mean_size": 57.1, "mean_absolute_difference_in_changes_between_members_as_percent_of_their_mean_size": 36.0}}}, {"quantity": "the reaction energy, in eV", "methods_and_checks": ["Plane-wave PAW DFT, with waves that fade out about a cutoff of 510 eV and end at 561, the one k-point (¼, ¼, ¼) and 0.01 eV of Gaussian smearing. A learned potential proposed each route, and r²SCAN and HSE06 each relaxed its ends and its elastic band, unless a member's note says otherwise. The other hybrids are single points on HSE06's path, and the other functionals on r²SCAN's. Each member has its own lowest route, so the partner atoms can differ, as well as what the series changes. A route has a start and an end. Each is this route's own local minimum, with the reactants or the products side by side, and their lowest form can lie well under it. A site alone was relaxed once from the clean stack's structure, with no search for lower forms. Against 10 measured activation energies of H₂'s reaction with dangling bonds and of the H's loss, with zero-point terms, HSE06 was 0.35 eV off on average (16% of their size). That missed our marks, but beat predicting no change between like cases. The others' mean misses were: HISS 0.36 eV (17%), r²SCAN 0.39 eV (18%). At the Si and Ge of a channel, its barriers counted from H₂ in the gas were on average 0.33 eV too low (21%), and its energies to free an H atom 0.48 eV too high (18%). Some of the measured barriers count from H₂ dissolved in the oxide, which could move that first error by 0.1 eV (6%) either way. Those are all in Si, SiGe, SiC or SiO₂, and no other material's, passivant's or step's energy was checked."], "members": [{"member": "HF", "note": "In HSE06 and r²SCAN the start reacted as it relaxed, so it was relaxed again with Si165–F293 held apart, at about a learned potential's distance. It is no minimum, and energies that count from it depend on that distance. In HSE06 the path from the end has to climb at least 1.42 eV out of a well past the top, which is more than its barrier. So no rate is given that way. In HSE06 and r²SCAN the top still has the end's bonds unstretched. They change between other images, where a top of their own wasn't climbed, and could be higher. In HSE06 the path passes a well of at least 1.42 eV, so it is more than one step, and only one of its tops was climbed. In HSE06 the path dips at least 1.42 eV under its start on that side of the top, so the barrier from that dip is higher. In r²SCAN the path from the end has to climb at least 1.57 eV out of a well past the top, which is more than its barrier. So no rate is given that way. In r²SCAN the path passes a well of at least 1.57 eV, so it is more than one step, and only one of its tops was climbed. In r²SCAN the path dips at least 1.57 eV under its start on that side of the top, so the barrier from that dip is higher. The two paths differ in whether N236–H294 changes, so some of the functionals' spread may come from that.", "HSE06": -0.29, "HISS": -0.43, "LC-ωPBE": -0.44, "r²SCAN": -0.41, "r²SCAN+rVV10": -0.42, "RPBE": -0.1}, {"member": "H₂", "HSE06": 0.32, "HISS": 0.24, "LC-ωPBE": 0.2, "r²SCAN": 0.29, "r²SCAN+rVV10": 0.27, "RPBE": 0.48}], "agreement": {"margin": 0.05, "all methods": {"on_each_member's_sign": {"agree": 2, "disagree": 0}, "on_each_pair's_order": {"agree": 1, "disagree": 0}}, "HISS against HSE06": {"on_each_member's_sign": {"agree": 2, "disagree": 0}, "on_each_pair's_order": {"agree": 1, "disagree": 0}, "mean_difference": -0.11, "mean_absolute_difference_as_percent_of_the_mean_size": 36.1, "mean_absolute_difference_in_changes_between_members_as_percent_of_their_mean_size": 9.8}, "LC-ωPBE against HSE06": {"on_each_member's_sign": {"agree": 2, "disagree": 0}, "on_each_pair's_order": {"agree": 1, "disagree": 0}, "mean_difference": -0.135, "mean_absolute_difference_as_percent_of_the_mean_size": 44.3, "mean_absolute_difference_in_changes_between_members_as_percent_of_their_mean_size": 4.9}, "r²SCAN against HSE06": {"on_each_member's_sign": {"agree": 2, "disagree": 0}, "on_each_pair's_order": {"agree": 1, "disagree": 0}, "mean_difference": -0.075, "mean_absolute_difference_as_percent_of_the_mean_size": 24.6, "mean_absolute_difference_in_changes_between_members_as_percent_of_their_mean_size": 14.8}, "r²SCAN+rVV10 against HSE06": {"on_each_member's_sign": {"agree": 2, "disagree": 0}, "on_each_pair's_order": {"agree": 1, "disagree": 0}, "mean_difference": -0.09, "mean_absolute_difference_as_percent_of_the_mean_size": 29.5, "mean_absolute_difference_in_changes_between_members_as_percent_of_their_mean_size": 13.1}, "RPBE against HSE06": {"on_each_member's_sign": {"agree": 2, "disagree": 0}, "on_each_pair's_order": {"agree": 1, "disagree": 0}, "mean_difference": 0.175, "mean_absolute_difference_as_percent_of_the_mean_size": 57.4, "mean_absolute_difference_in_changes_between_members_as_percent_of_their_mean_size": 4.9}}}, {"quantity": "the top's height over the separated reactants, with the site neutral, any molecule in the gas and any carrier at the band edge of Al₀.₂₅Ga₀.₇₅N, in eV", "methods_and_checks": ["Plane-wave PAW DFT, with waves that fade out about a cutoff of 510 eV and end at 561, the one k-point (¼, ¼, ¼) and 0.01 eV of Gaussian smearing. A learned potential proposed each route, and r²SCAN and HSE06 each relaxed its ends and its elastic band, unless a member's note says otherwise. The other hybrids are single points on HSE06's path, and the other functionals on r²SCAN's. Each member has its own lowest route, so the partner atoms can differ, as well as what the series changes. A route has a start and an end. Each is this route's own local minimum, with the reactants or the products side by side, and their lowest form can lie well under it. A site alone was relaxed once from the clean stack's structure, with no search for lower forms. Against 10 measured activation energies of H₂'s reaction with dangling bonds and of the H's loss, with zero-point terms, HSE06 was 0.35 eV off on average (16% of their size). That missed our marks, but beat predicting no change between like cases. The others' mean misses were: HISS 0.36 eV (17%), r²SCAN 0.39 eV (18%). At the Si and Ge of a channel, its barriers counted from H₂ in the gas were on average 0.33 eV too low (21%), and its energies to free an H atom 0.48 eV too high (18%). Some of the measured barriers count from H₂ dissolved in the oxide, which could move that first error by 0.1 eV (6%) either way. Those are all in Si, SiGe, SiC or SiO₂, and no other material's, passivant's or step's energy was checked."], "members": [{"member": "HF", "note": "In HSE06 and r²SCAN the start reacted as it relaxed, so it was relaxed again with Si165–F293 held apart, at about a learned potential's distance. It is no minimum, and energies that count from it depend on that distance. In HSE06 the path from the end has to climb at least 1.42 eV out of a well past the top, which is more than its barrier. So no rate is given that way. In HSE06 and r²SCAN the top still has the end's bonds unstretched. They change between other images, where a top of their own wasn't climbed, and could be higher. In HSE06 the path passes a well of at least 1.42 eV, so it is more than one step, and only one of its tops was climbed. In HSE06 the path dips at least 1.42 eV under its start on that side of the top, so the barrier from that dip is higher. In r²SCAN the path from the end has to climb at least 1.57 eV out of a well past the top, which is more than its barrier. So no rate is given that way. In r²SCAN the path passes a well of at least 1.57 eV, so it is more than one step, and only one of its tops was climbed. In r²SCAN the path dips at least 1.57 eV under its start on that side of the top, so the barrier from that dip is higher. The two paths differ in whether N236–H294 changes, so some of the functionals' spread may come from that.", "HSE06": 0.3, "HISS": 0.27, "LC-ωPBE": 0.36, "r²SCAN": -0.1, "r²SCAN+rVV10": -0.31, "RPBE": 0.66}, {"member": "H₂", "HSE06": 0.86, "HISS": 0.81, "LC-ωPBE": 0.85, "r²SCAN": 0.76, "r²SCAN+rVV10": 0.64, "RPBE": 1.22}, {"member": "NH₃", "note": "In HSE06 and r²SCAN the step between the relaxed ends differs from its name, as N157–Si201 also forms and Si165–N293 is bonded at both ends. In HSE06 the program warned that an end may lie above its minimum, which would make the barrier from it too low.", "HSE06": 1.1, "HISS": 1.04, "LC-ωPBE": 1.05, "r²SCAN": 0.8, "r²SCAN+rVV10": 0.49, "RPBE": 1.77}], "agreement": {"margin": 0.05, "all methods": {"on_each_member's_sign": {"agree": 2, "disagree": 1}, "on_each_pair's_order": {"agree": 2, "disagree": 1}}, "HISS against HSE06": {"on_each_member's_sign": {"agree": 3, "disagree": 0}, "on_each_pair's_order": {"agree": 3, "disagree": 0}, "mean_difference": -0.0467, "mean_absolute_difference_as_percent_of_the_mean_size": 6.2, "mean_absolute_difference_in_changes_between_members_as_percent_of_their_mean_size": 3.8}, "LC-ωPBE against HSE06": {"on_each_member's_sign": {"agree": 3, "disagree": 0}, "on_each_pair's_order": {"agree": 3, "disagree": 0}, "mean_difference": 0.0, "mean_absolute_difference_as_percent_of_the_mean_size": 5.3, "mean_absolute_difference_in_changes_between_members_as_percent_of_their_mean_size": 13.8}, "r²SCAN against HSE06": {"on_each_member's_sign": {"agree": 2, "disagree": 1}, "on_each_pair's_order": {"agree": 2, "disagree": 0, "too_close_to_tell": 1}, "mean_difference": -0.267, "mean_absolute_difference_as_percent_of_the_mean_size": 35.4, "mean_absolute_difference_in_changes_between_members_as_percent_of_their_mean_size": 37.5}, "r²SCAN+rVV10 against HSE06": {"on_each_member's_sign": {"agree": 2, "disagree": 1}, "on_each_pair's_order": {"agree": 2, "disagree": 1}, "mean_difference": -0.48, "mean_absolute_difference_as_percent_of_the_mean_size": 63.7, "mean_absolute_difference_in_changes_between_members_as_percent_of_their_mean_size": 48.8}, "RPBE against HSE06": {"on_each_member's_sign": {"agree": 3, "disagree": 0}, "on_each_pair's_order": {"agree": 3, "disagree": 0}, "mean_difference": 0.463, "mean_absolute_difference_as_percent_of_the_mean_size": 61.5, "mean_absolute_difference_in_changes_between_members_as_percent_of_their_mean_size": 38.7}}}, {"quantity": "the reaction energy between the separated reactants and products, in eV", "methods_and_checks": ["Plane-wave PAW DFT, with waves that fade out about a cutoff of 510 eV and end at 561, the one k-point (¼, ¼, ¼) and 0.01 eV of Gaussian smearing. A learned potential proposed each route, and r²SCAN and HSE06 each relaxed its ends and its elastic band, unless a member's note says otherwise. The other hybrids are single points on HSE06's path, and the other functionals on r²SCAN's. Each member has its own lowest route, so the partner atoms can differ, as well as what the series changes. A route has a start and an end. Each is this route's own local minimum, with the reactants or the products side by side, and their lowest form can lie well under it. A site alone was relaxed once from the clean stack's structure, with no search for lower forms. Against 10 measured activation energies of H₂'s reaction with dangling bonds and of the H's loss, with zero-point terms, HSE06 was 0.35 eV off on average (16% of their size). That missed our marks, but beat predicting no change between like cases. The others' mean misses were: HISS 0.36 eV (17%), r²SCAN 0.39 eV (18%). At the Si and Ge of a channel, its barriers counted from H₂ in the gas were on average 0.33 eV too low (21%), and its energies to free an H atom 0.48 eV too high (18%). Some of the measured barriers count from H₂ dissolved in the oxide, which could move that first error by 0.1 eV (6%) either way. Those are all in Si, SiGe, SiC or SiO₂, and no other material's, passivant's or step's energy was checked."], "members": [{"member": "HF", "note": "In HSE06 and r²SCAN the start reacted as it relaxed, so it was relaxed again with Si165–F293 held apart, at about a learned potential's distance. It is no minimum, and energies that count from it depend on that distance. In HSE06 the path from the end has to climb at least 1.42 eV out of a well past the top, which is more than its barrier. So no rate is given that way. In HSE06 and r²SCAN the top still has the end's bonds unstretched. They change between other images, where a top of their own wasn't climbed, and could be higher. In HSE06 the path passes a well of at least 1.42 eV, so it is more than one step, and only one of its tops was climbed. In HSE06 the path dips at least 1.42 eV under its start on that side of the top, so the barrier from that dip is higher. In r²SCAN the path from the end has to climb at least 1.57 eV out of a well past the top, which is more than its barrier. So no rate is given that way. In r²SCAN the path passes a well of at least 1.57 eV, so it is more than one step, and only one of its tops was climbed. In r²SCAN the path dips at least 1.57 eV under its start on that side of the top, so the barrier from that dip is higher. The two paths differ in whether N236–H294 changes, so some of the functionals' spread may come from that.", "HSE06": -0.54, "HISS": -0.73, "LC-ωPBE": -0.72, "r²SCAN": -0.68, "r²SCAN+rVV10": -0.79, "RPBE": -0.08}, {"member": "H₂", "HSE06": 0.53, "HISS": 0.43, "LC-ωPBE": 0.42, "r²SCAN": 0.65, "r²SCAN+rVV10": 0.61, "RPBE": 0.83}], "agreement": {"margin": 0.05, "all methods": {"on_each_member's_sign": {"agree": 2, "disagree": 0}, "on_each_pair's_order": {"agree": 1, "disagree": 0}}, "HISS against HSE06": {"on_each_member's_sign": {"agree": 2, "disagree": 0}, "on_each_pair's_order": {"agree": 1, "disagree": 0}, "mean_difference": -0.145, "mean_absolute_difference_as_percent_of_the_mean_size": 27.1, "mean_absolute_difference_in_changes_between_members_as_percent_of_their_mean_size": 8.4}, "LC-ωPBE against HSE06": {"on_each_member's_sign": {"agree": 2, "disagree": 0}, "on_each_pair's_order": {"agree": 1, "disagree": 0}, "mean_difference": -0.145, "mean_absolute_difference_as_percent_of_the_mean_size": 27.1, "mean_absolute_difference_in_changes_between_members_as_percent_of_their_mean_size": 6.5}, "r²SCAN against HSE06": {"on_each_member's_sign": {"agree": 2, "disagree": 0}, "on_each_pair's_order": {"agree": 1, "disagree": 0}, "mean_difference": -0.01, "mean_absolute_difference_as_percent_of_the_mean_size": 24.3, "mean_absolute_difference_in_changes_between_members_as_percent_of_their_mean_size": 24.3}, "r²SCAN+rVV10 against HSE06": {"on_each_member's_sign": {"agree": 2, "disagree": 0}, "on_each_pair's_order": {"agree": 1, "disagree": 0}, "mean_difference": -0.085, "mean_absolute_difference_as_percent_of_the_mean_size": 30.8, "mean_absolute_difference_in_changes_between_members_as_percent_of_their_mean_size": 30.8}, "RPBE against HSE06": {"on_each_member's_sign": {"agree": 2, "disagree": 0}, "on_each_pair's_order": {"agree": 1, "disagree": 0}, "mean_difference": 0.38, "mean_absolute_difference_as_percent_of_the_mean_size": 71.0, "mean_absolute_difference_in_changes_between_members_as_percent_of_their_mean_size": 15.0}}}]}